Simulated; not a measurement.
{"formula": "CeMn(PO4)2", "space_group": "P-3m1", "property": "electric field gradients and quadrupole couplings", "method": {"name": "r²SCAN+U (U = 1 eV on Ce and 1.7 eV on Mn)", "program": "dft", "known_error": "In our tests on 74 crystals, none a known magnet or with a U, 83 quadrupole couplings lay typically 10% from the measured ones, but small ones can be far off, and in four salts with nearly degenerate d orbitals Fe's Mössbauer splittings were mostly 1.6 to 3 times too large."}, "notes": ["The gradients are for atoms at rest. Vzz is the tensor's principal value of largest size. A coupling is the size of eQVzz/h, for the isotope's tabulated quadrupole moment Q (Stone, IAEA, INDC(NDS)-0833, 2021). A site's number counts its element's sites in the structure's order.", "Spin–orbit coupling is left out, which can move the gradients at and beside Ce. In our tests it moved some heavy elements' by next to nothing, and Bi's in Bi₂Se₃ by over half.", "The gradients are those of the magnetic state, whose order, uneven filling of the orbitals or slight distortion can give a site a gradient or an asymmetry that the structure's symmetry forbids. Where it makes a site's atoms differ, the largest is given. An NQR line leaves out the hyperfine field of that order, which would split it.", "The remaining notes are on the crystal's structure and ground state.", "In our tests on oxides of divalent Mn or Ni, the gap in r²SCAN with a U was mostly too narrow, by up to 1.8 eV.", "r²SCAN+U can choose the wrong magnetic order, or give one to a crystal that really has none."], "caution": "Some of these results are doubtful; see the notes after them.", "values": {"sites": {"Ce": {"Vzz_1e21_V_per_m2": null}, "Mn": {"Vzz_1e21_V_per_m2": -3.49, "asymmetry": 0.0, "Vzz_axis": "along c", "isotope": "55Mn", "quadrupole_coupling_size_MHz": 27.8, "highest_NQR_line_MHz": 8.35}, "P": {"Vzz_1e21_V_per_m2": -1.05, "asymmetry": 0.0}, "O1": {"Vzz_1e21_V_per_m2": 5.21, "asymmetry": 0.0, "isotope": "17O", "quadrupole_coupling_size_MHz": 3.23, "highest_NQR_line_MHz": 0.968}, "O2": {"Vzz_1e21_V_per_m2": 7.71, "asymmetry": 0.81, "isotope": "17O", "quadrupole_coupling_size_MHz": 4.77, "highest_NQR_line_MHz": 1.3}}}, "structure": {"cell": {"a": 5.126, "c": 6.787}, "sites": [["Ce", "1a", 0, 0, 0], ["Mn", "1b", 0, 0, 0.5], ["P", "2d", "1/3", "2/3", 0.2047], ["O", "2d", "1/3", "2/3", 0.9797], ["O", "6i", 0.1692, 0.8308, 0.2762]], "relaxed_in": "r²SCAN+U (U = 1 eV on Ce and 1.7 eV on Mn)", "starting_structure": "a calculated one from the Alexandria database"}, "ground_state": {"method": "r²SCAN+U", "program": "dft", "energy_above_hull_meV_per_atom": 94, "magnetic_order": "ferromagnetic"}, "notes_on_the_results": {"notes": ["In 10²¹ V/m², Vzz comes out as −33.4 (asymmetry 0.00) at Ce. That isn't given as a value, since the f shell may be partly filled, and this calculation can't be relied on for which of its orbitals are filled.", "By Löwdin's projections, Mn's d orbitals hold 5.15 electrons, and dxy + dx²−y² − (dxz + dyz)/2 − dz² is 0.00, with z along the axis of Vzz. These counts move charge from anions to cations, so they compare only between sites with like neighbours, and to about 0.03 electron. A positive imbalance makes Vzz more positive, but uneven p orbitals, which aren't counted, often outweigh it.", "Where the asymmetry is near 1, Vzz's sign and axis say little.", "The remaining notes are on the crystal's structure and ground state.", "Another structure of this formula, one from Alexandria in space group P-1, lies 33 meV per atom below the crystal.", "The electrons with a U may settle in several states, and this is the lowest that a search found in this cell."]}, "run_times": {"this_property": ["r²SCAN+U single point with electric field gradients (12 atoms, 8×8×8 k-mesh, spin-polarised): 25 s on 16 vCPUs (Intel Xeon).", "r²SCAN+U single point (12 atoms, 8×8×8 k-mesh, spin-polarised): 26 s on 16 vCPUs (Intel Xeon).", "Together these used 14 vCPU-minutes."]}}